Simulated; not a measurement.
{"property": "formation energy and charge levels of a defect in a 2D semiconductor or insulator", "host": "monolayer PtSe₂ (1T)", "formula": "PtSe2", "defect": "Nb on a site of Pt", "symbol": "Nb_Pt", "series": ["Atoms on a site of Pt, in monolayer PtSe₂, with what is put in changing", "Monolayers with Nb on the site of a cation, with the host changing"], "method": "Plane-wave PAW DFT in our DFT code, on a free-standing monolayer that repeats only in its plane, with no symmetry and no vibrations. r²SCAN+rVV10 made 68 rough relaxations in a cell of 36 sites at one k-point, from different sites, remade bonds, random moves and net spins, and from the lowest neutral shapes among 120 relaxations in the learned potential PET-MAD and in another. r²SCAN+rVV10 relaxed the lowest few at each charge in the main cell of 75 sites at Γ, and HSE06, which has no dispersion here, relaxed the lowest few of those, and each charge's shape at the next. r²SCAN+rVV10 also tried HSE06's lowest. rev-vdW-DF2 relaxed only r²SCAN+rVV10's lowest, or failing that HSE06's. Each of these three functionals has its own lattice, which is held. Forces were brought under 0.025 eV/Å. The charges from −2 to +2 were tried. The screened hybrid is a single point on HSE06's structure. It is r²SCAN with a share of exact exchange that follows the sheet's calculated screening, from 6% at short range to 100% at long range. Spin–orbit coupling is only in the values that name it, which are single points with any moment along the normal. Each listed charge's lowest state in the main cell was tested by our DFT code's search for lower electronic states. A charged cell is corrected to a lone defect by our own form of the dielectric-slab correction (after Komsa and others, Phys. Rev. X 4, 031044), with r²SCAN+rVV10's static polarisabilities and the far atoms' potentials.", "lab_check_and_known_error": "This kind missed its lab check for levels, sites and ionisation energies, and passed it for the type of doping. The levels were measured by tunnelling in Mo and W dichalcogenides on substrates, while these sheets are free, and are themselves uncertain by 0.1 to 0.35 eV. With spin–orbit shifts added, HSE06's one-electron levels missed 21 measured depths by 0.30 eV on average (14% of the gap, against a mark of 10%), mostly by being shallower, and ordered 87% of clearly different pairs rightly. Its charge transition levels missed 12 by 0.29 eV (15%), the screened hybrid's by 0.27 (14%), and both ordered only 55% rightly. HSE06 had the measured type of doping in 24 of 26 cases, and the site, shape or spin in 10 of 14, some of them measured on thicker crystals, and two hosts' ionisation energies missed by 3% on average. Before doubtful measurements were set aside those were 25 of 29, 10 of 15 and, for three hosts, 6%. No formation energy was checked against a measurement. In r²SCAN+rVV10, and mostly in Mo and W dichalcogenides, a cell about twice as large moved formation energies and levels by 0.02 eV on average (under 1% of the mean energy or gap), though a shallow carrier's can move by 0.2. In that functional VASP repeated 49 formation energies to 0.02 eV on average (0.7% of their mean size), and 99 levels to under 0.01 eV (0.3% of the gap). In 59 cases from across this kind, a search with three times the starts found an HSE06 state that was over 0.1 eV lower (4% of a typical gap) at 10 of 195 charges, by up to 0.85 eV, though at none in a Mo or W dichalcogenide.", "definitions": "A defect counts as named while its guests stay near their sites and no other atom leaves its own by most of a bond. Other defects of the same atoms, such as swaps, weren't searched in full. Charge transition levels are thermodynamic, between the lowest shapes and spins found at each charge, and include the weakly screened energy of charging a sheet in vacuum. Of the band gaps, only the screened hybrid's and G₀W₀'s have that energy too, so a level just beyond another method's edge (a negative depth) can be inside a free sheet's gap. The screened hybrid's depths can be a few tenths of an eV too large, as its gap is mostly wider than G₀W₀'s and lacks spin–orbit coupling. A substrate or a dielectric would narrow the gap, and make donors and acceptors shallower. A carrier spreads over the cell if its mean weight on the outer half of the atoms is over 60% of that on all. A charge that is only such a carrier isn't counted, and a method that doesn't hold a charge has no value for its levels. A defect that is positive at mid-gap acts as a donor, and one that is negative as an acceptor, while a neutral one may still be a deep trap. There two charges are given where a level lies within 0.1 eV, and a neutral defect's spread carrier counts as given up. The screening length is 2π times the in-plane polarisability. One-electron levels are Kohn–Sham eigenvalues above that method's valence band, aligned by the far atoms with no charge correction. They're among the ten bands on either side of the last filled one, less those that spread over the cell. Without spin or spin–orbit coupling each holds two electrons. HSE06's solid reservoirs have r²SCAN+rVV10's cells, which are scaled to its own minimum unless they hold layers, chains or molecules. In a limit that is rich in one of the host's elements, the monolayer sets the other's, and no further compound is considered. A method in which the monolayer is unstable against its elements has no such limits. Heights count from the bent sheet, and nearest atoms are in Å from the defect's middle, with z along the normal. Moments are Hirshfeld's. A small v is a vacancy.", "notes": ["HSE06 suits metals poorly, so its formation energies that rest on metallic Pt are less sure, though the levels don't rest on that. In HSE06, r²SCAN+rVV10 and rev-vdW-DF2 that metal has a cohesion of about 4.9, 6.1 and 5.9 eV an atom.", "Nb_Pt(-1) is counted, in r²SCAN+rVV10 and the runs that start from it, with a net spin of 2 μB.", "Nb_Pt(-1) has another spin within 0.05 eV in HSE06, so its spin is undecided.", "Nb_Pt(-1) has opposed moments in HSE06, which favours them, so it may be a broken-symmetry stand-in for the true spin state. Its largest moment is 0.8 μB there, and 0.7 in r²SCAN+rVV10.", "In r²SCAN+rVV10 the level to the charge +2 lies well inside the valence band, and isn't listed.", "In r²SCAN+rVV10 the level to the charge -2 lies well inside the conduction band, and isn't listed.", "In HSE06 the charge -1 is stable over less than 0.15 eV, which is within the method's error."], "host_values": {"lattice_constants_Å": {"HSE06": [3.692], "r²SCAN+rVV10": [3.684], "rev-vdW-DF2": [3.719]}, "bonds_in_HSE06_Å": {"Pt–Se": [2.5]}, "band_gap_eV": {"HSE06": 1.98, "screened hybrid": 2.47, "r²SCAN+rVV10": 1.57, "rev-vdW-DF2": 1.3, "r²SCAN+rVV10 with spin–orbit coupling": 1.4, "G₀W₀ from r²SCAN, on HSE06's structure": 2.35}, "valence_band_from_the_vacuum_eV": {"HSE06": -6.13, "screened hybrid": -6.44, "r²SCAN+rVV10": -5.95, "rev-vdW-DF2": -5.86, "r²SCAN+rVV10 with spin–orbit coupling": -5.75}, "static_screening_length_in_r²SCAN+rVV10_Å": 45.9, "formation_energy_eV_per_formula_unit": {"HSE06": -1.55, "r²SCAN+rVV10": -1.06, "rev-vdW-DF2": -0.88}}, "formation_energy_when_neutral_eV": {"from bcc Nb and fcc Pt": {"HSE06": -0.53, "r²SCAN+rVV10": -0.75, "rev-vdW-DF2": -0.51}, "on the two limits": "They are lower bounds, since a guest's own compounds with the host's elements may form first, which can raise them by several eV.", "Pt-rich, with Nb from bcc Nb": {"HSE06": -0.53, "r²SCAN+rVV10": -0.75, "rev-vdW-DF2": -0.51}, "Se-rich, with Nb from bcc Nb": {"HSE06": -2.08, "r²SCAN+rVV10": -1.81, "rev-vdW-DF2": -1.38}}, "charge_with_the_Fermi_level_at_mid_gap": {"HSE06": "0", "screened hybrid": "0", "r²SCAN+rVV10": "0", "rev-vdW-DF2": "+1 or 0"}, "charges_stable_within_the_gap": {"HSE06": [1, 0, -1], "screened hybrid": [1, 0, -1]}, "charge_transition_levels": [{"transition": "(+1/0)", "from_the_vacuum_eV": {"HSE06": -5.39, "screened hybrid": -5.36, "r²SCAN+rVV10": -5.3, "rev-vdW-DF2": -5.26, "r²SCAN+rVV10 with spin–orbit coupling": -5.3}, "above_the_valence_band_eV": {"HSE06": 0.74, "screened hybrid": 1.08, "r²SCAN+rVV10": 0.65, "rev-vdW-DF2": 0.6, "r²SCAN+rVV10 with spin–orbit coupling": 0.45}, "below_the_conduction_band_eV": {"HSE06": 1.24, "screened hybrid": 1.4, "r²SCAN+rVV10": 0.92, "rev-vdW-DF2": 0.7, "r²SCAN+rVV10 with spin–orbit coupling": 0.95}}, {"transition": "(0/-1)", "caution": "Some of these results are doubtful; see the notes after them.", "from_the_vacuum_eV": {"HSE06": -4.19, "screened hybrid": -4.25, "r²SCAN+rVV10": -4.25, "rev-vdW-DF2": -4.35, "r²SCAN+rVV10 with spin–orbit coupling": -4.23}, "above_the_valence_band_eV": {"HSE06": 1.94, "screened hybrid": 2.2, "r²SCAN+rVV10": 1.7, "rev-vdW-DF2": 1.51, "r²SCAN+rVV10 with spin–orbit coupling": 1.52}, "below_the_conduction_band_eV": {"HSE06": 0.04, "screened hybrid": 0.28, "r²SCAN+rVV10": -0.13, "rev-vdW-DF2": -0.21, "r²SCAN+rVV10 with spin–orbit coupling": -0.12}, "notes_on_the_results": {"caution": ["At the charge -1, r²SCAN+rVV10 has another shape or spin than HSE06, and rev-vdW-DF2 starts from that."]}}], "agreement_of_the_methods": "HSE06, r²SCAN+rVV10 and rev-vdW-DF2 agree on the sign of the formation energy from the elements, and span 0.24 eV, or 32% of the largest. HSE06, screened hybrid, r²SCAN+rVV10 and rev-vdW-DF2 agree on its charge at mid-gap, though a level lies close to there. From the vacuum, the 4 functionals' (+1/0) levels span 0.13 eV, or 7% of HSE06's gap. From the vacuum, the 4 functionals' (0/-1) levels span 0.16 eV, or 8% of HSE06's gap.", "states": [{"charge": 1, "method": "HSE06", "net_spin_μB": 0, "structure": "One Nb lies 0.48 Å sideways from a site of Pt, with 6 Se at 2.48 (×2), 2.59 (×2) and 2.78 (×2) Å and 3 Pt at 3.17 and 3.41 (×2) Å.", "Bader_charges_e": ["Nb +1.79"], "one_electron_levels_in_the_gap_eV": {"HSE06": ["1.63: empty, 42% on Se, 32% on Nb, 25% on Pt", "1.77: empty, 51% on Se, 28% on Pt, 21% on Nb", "1.86: empty, 60% on Se, 33% on Pt, 6% on Nb", "1.97: empty, 60% on Se, 34% on Pt, 6% on Nb"], "r²SCAN+rVV10 with spin–orbit coupling": ["1.01 (×2): empty", "1.16 (×2): empty", "1.23 (×2): empty", "1.32 (×4): empty", "1.39 (×2): empty"]}, "charge_correction_eV": 0.73, "nearest_atoms": ["Nb 0.00 0.00 0.00", "Se 2.22 1.06 -1.28", "Se 2.22 -1.05 1.28", "Se -1.53 -1.09 1.62", "Se -1.53 1.10 -1.62", "Se 0.49 2.13 1.40", "Se 0.50 -2.13 -1.41", "Pt -3.17 0.01 0.00", "Pt -1.34 -3.12 0.03", "Pt -1.34 3.13 -0.03", "Pt 4.10 0.01 0.00", "Pt 2.31 3.19 0.03", "Pt 2.31 -3.18 -0.03"], "next_states_found": [{"higher_by_eV": {"HSE06": 0.03}, "net_spin_μB": 0, "structure": "One Nb lies 0.47 Å sideways from a site of Pt, with 6 Se at 2.47, 2.52 (×2), 2.70 (×2) and 2.79 Å and 2 Pt at 3.23 Å."}]}, {"charge": 0, "method": "HSE06", "net_spin_μB": 1, "structure": "One Nb lies 0.45 Å sideways from a site of Pt, with 6 Se at 2.49, 2.56 (×2), 2.71 (×2) and 2.80 Å and 2 Pt at 3.26 Å.", "largest_moments_μB": ["Nb 0.81"], "Bader_charges_e": ["Nb +1.67"], "one_electron_levels_in_the_gap_eV": {"HSE06": ["0.06: up, filled, 88% on Se, 9% on Pt", "0.63: up, filled, 50% on Nb, 36% on Se, 14% on Pt", "1.96: up, empty, 61% on Se, 36% on Pt", "0.05: down, filled, 89% on Se, 9% on Pt"], "r²SCAN+rVV10 with spin–orbit coupling": ["0.70: filled", "1.29 (×2): empty", "1.32 (×2): empty"]}, "nearest_atoms": ["Nb 0.00 0.00 -0.06", "Se 2.14 -1.24 1.26", "Se -1.65 0.95 -1.67", "Se 0.32 -2.37 -1.33", "Se 2.22 0.90 -1.33", "Se 0.41 2.03 1.45", "Se -1.56 -1.38 1.44", "Pt -1.43 2.93 -0.05", "Pt -3.25 -0.23 -0.05", "Pt 2.19 -3.39 -0.01", "Pt 4.03 -0.20 -0.01", "Pt 2.24 3.00 0.03", "Pt -1.48 -3.45 0.03"]}, {"charge": -1, "method": "HSE06", "net_spin_μB": 0, "structure": "One Nb lies 0.09 Å along the normal and 0.48 Å sideways from a site of Pt, with 6 Se at 2.45, 2.57 (×2), 2.71 (×2) and 2.84 Å and 2 Pt at 3.20 and 3.24 Å.", "largest_moments_μB": ["Nb 0.81", "Pt -0.34", "Se -0.29", "Se -0.17"], "Bader_charges_e": ["Nb +1.66"], "one_electron_levels_in_the_gap_eV": {"HSE06": ["0.09: up, filled, 88% on Se, 9% on Pt", "0.75: up, filled, 52% on Nb, 34% on Se, 14% on Pt", "0.07: down, filled, 88% on Se, 10% on Pt", "1.03: down, filled, 66% on Se, 33% on Pt"], "r²SCAN+rVV10 with spin–orbit coupling": ["0.79: filled", "0.97: filled", "1.35: empty"]}, "charge_correction_eV": 0.76, "nearest_atoms": ["Nb 0.00 0.00 -0.13", "Se 2.16 -1.25 1.22", "Se -1.45 1.04 -1.82", "Se 0.33 -2.40 -1.34", "Se 2.26 0.89 -1.36", "Se 0.44 2.01 1.40", "Se -1.49 -1.38 1.43", "Pt -3.19 -0.25 -0.01", "Pt -1.39 2.93 -0.08", "Pt 2.21 -3.41 -0.03", "Pt 4.06 -0.22 -0.03", "Pt -1.46 -3.47 0.04", "Pt 2.27 2.98 0.00"], "next_states_found": [{"higher_by_eV": {"HSE06": 0.01}, "net_spin_μB": 2, "structure": "One Nb lies 0.09 Å along the normal and 0.48 Å sideways from a site of Pt, with 6 Se at 2.45, 2.56 (×2), 2.71 (×2) and 2.84 Å and 2 Pt at 3.19 and 3.24 Å."}, {"higher_by_eV": {"HSE06": 0.07}, "net_spin_μB": 2, "structure": "One Nb lies 0.24 Å sideways from a site of Pt, with 6 Se at 2.57 (×2), 2.66 (×2) and 2.72 (×2) Å and 1 Pt at 3.38 Å."}]}], "run_times": ["r²SCAN+rVV10 single point in our DFT code (36 atoms): 16 s on 4 vCPUs (AMD EPYC).", "r²SCAN+rVV10 rough relaxations of the search, up to eight in turn, in our DFT code, 16 runs (36 atoms): 34 to 2,073 s each on 4 vCPUs (AMD EPYC, Intel Xeon).", "relaxations with a learned potential, and not DFT (36 atoms): 7 s on one shared H100.", "relaxations with the learned potential PET-MAD, and not DFT (36 atoms): 73 s on 16 vCPUs (AMD EPYC).", "r²SCAN+rVV10 single point in our DFT code, 5 runs (75 atoms): 30 to 195 s each on 16 vCPUs (AMD EPYC, Intel Xeon).", "r²SCAN+rVV10 relaxation in our DFT code, 12 runs (75 atoms): 63 to 441 s each on 16 vCPUs (AMD EPYC, Intel Xeon).", "HSE06 single point in our DFT code (75 atoms): 15 s on one H200.", "HSE06 relaxation in our DFT code, 6 runs (75 atoms): 101 to 413 s each on 16 vCPUs (AMD EPYC, Intel Xeon).", "HSE06 relaxation in our DFT code, 4 runs (75 atoms): 12 to 26 s each on one H200.", "HSE06 search for a lower electronic state in our DFT code, 3 runs (75 atoms): 27 to 30 s each on one H200.", "HSE06 search for a lower electronic state in our DFT code, 2 runs (75 atoms): 1,137 to 2,260 s each on 16 vCPUs (AMD EPYC).", "r²SCAN+rVV10 search for a lower electronic state in our DFT code, 4 runs (75 atoms): 165 to 311 s each on 16 vCPUs (AMD EPYC).", "screened hybrid single point in our DFT code (75 atoms): 23 s on one H200.", "screened hybrid single point with a search for a lower electronic state in our DFT code, 3 runs (75 atoms): 35 to 85 s each on one H200.", "rev-vdW-DF2 single point in our DFT code (75 atoms): 21 s on 16 vCPUs (AMD EPYC).", "rev-vdW-DF2 relaxation with a search for a lower electronic state in our DFT code, 3 runs (75 atoms): 48 to 136 s each on 16 vCPUs (AMD EPYC, Intel Xeon).", "r²SCAN+rVV10 spin–orbit single point in our DFT code (75 atoms): 12 s on one H100.", "r²SCAN+rVV10 spin–orbit single point with a search for a lower electronic state in our DFT code, 3 runs (75 atoms): 17 to 34 s each on one H200."]}